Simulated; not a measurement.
{"formula": "La4Pd5Pt2", "space_group": "P2/m", "property": "electric field gradients and quadrupole couplings", "method": {"name": "r²SCAN", "program": "our DFT code", "known_error": "These runs use's own PAW data, which differ from the ground state's."}, "notes": ["The gradients are for atoms at rest. Vzz is the tensor's principal value of largest size. A coupling is the size of eQVzz/h, for the isotope's tabulated quadrupole moment Q (Stone, IAEA, INDC(NDS)-0833, 2021). A site's number counts its element's sites in the structure's order.", "Spin–orbit coupling is left out, which can move the gradients at and beside Pt. In our tests it moved some heavy elements' by next to nothing, and Bi's in Bi₂Se₃ by over half.", "We haven't compared a gradient at Pt with measurement, so the known error doesn't cover it."], "caution": "Some of these results are doubtful; see the notes after them.", "values": {"sites": {"La1": {"Vzz_1e21_V_per_m2": -8.91, "asymmetry": 0.43, "isotope": "139La", "quadrupole_coupling_size_MHz": 44.4, "highest_NQR_line_MHz": 9.33}, "La2": {"Vzz_1e21_V_per_m2": -6.3, "asymmetry": 0.32, "isotope": "139La", "quadrupole_coupling_size_MHz": 31.4, "highest_NQR_line_MHz": 6.66}, "Pd1": {"Vzz_1e21_V_per_m2": -23.7, "asymmetry": 0.39, "isotope": "105Pd", "quadrupole_coupling_size_MHz": 379, "highest_NQR_line_MHz": 110}, "Pd2": {"Vzz_1e21_V_per_m2": -15.1, "asymmetry": 0.9, "isotope": "105Pd", "quadrupole_coupling_size_MHz": 241, "highest_NQR_line_MHz": 64.8}, "Pd3": {"Vzz_1e21_V_per_m2": -16.4, "asymmetry": 0.75, "isotope": "105Pd", "quadrupole_coupling_size_MHz": 261, "highest_NQR_line_MHz": 72.0}, "Pt": {"Vzz_1e21_V_per_m2": 32.5, "asymmetry": 0.37, "Vzz_axis": "along b"}}}, "structure": {"cell": {"a": 7.245, "b": 4.013, "c": 8.542, "beta": 94.01}, "sites": [["La", "2m", 0.255, 0, 0.602], ["La", "2m", 0.2635, 0, 0.1211], ["Pd", "1b", 0, 0.5, 0], ["Pd", "2n", 0.0201, 0.5, 0.3264], ["Pd", "2n", 0.3393, 0.5, 0.8696], ["Pt", "2n", 0.4044, 0.5, 0.355]], "relaxed_in": "r²SCAN", "starting_structure": "a calculated one from the Alexandria database"}, "ground_state": {"method": "r²SCAN", "program": "our DFT code", "energy_above_hull_meV_per_atom": 30, "magnetic_order": "none"}, "notes_on_the_results": {"notes": ["By Löwdin's projections in our DFT code, Pt's d orbitals hold 9.05 electrons, and dxy + dx²−y² − (dxz + dyz)/2 − dz² is 0.00, with z along the axis of Vzz. These counts move charge from anions to cations, so they compare only between sites with like neighbours, and to about 0.03 electron. A positive imbalance makes Vzz more positive, but uneven p orbitals, which aren't counted, often outweigh it.", "The gradient at Pd1, Pd2, Pd3 and Pt is what is left of large parts that cancel. In our repeats of gradients over 0.3 × 10²¹ V/m² that passed our other checks, our DFT code's and VASP's sizes differed by over a quarter at 3 of 36 sites of Pd.", "At La1, La2, Pd1, Pd2 and Pd3, a coarser mesh of k-points may change the gradient by up to a quarter, or by 0.04 × 10²¹ V/m² where it is small.", "Where the asymmetry is near 1, Vzz's sign and axis say little."]}, "run_times": {"this_property": ["Our DFT code, r²SCAN single point with electric field gradients (11 atoms, 720 k-points): 1.8 min on 4 vCPUs (Intel Xeon).", "Our DFT code, r²SCAN single point with electric field gradients on a coarser k-mesh as a check (11 atoms, 336 k-points): 41 s on 4 vCPUs (Intel Xeon).", "Our DFT code, r²SCAN single point (11 atoms, 336 k-points): 23 s on 16 vCPUs (AMD EPYC).", "Together these used 16 vCPU-minutes."]}}